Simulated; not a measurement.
{"property": "adsorption energy", "adsorbate": "TaF5", "adsorbate_name": "tantalum pentafluoride", "adsorbate_formula": "F5Ta", "surface": "bare Mo(110)", "series": ["Adsorption of compounds of Ta on bare Mo(110), changing the ligands", "Adsorption of TaF5 on the close-packed faces of bare metals, changing the metal", "Adsorption of TaF5 on the metals, nitrides and oxides that meet in selective deposition, changing the surface"], "definition": "The energy of the slab with one adsorbate, less those of the relaxed clean slab and the free adsorbate, so that a negative one means binding. It has no zero-point, thermal or spin–orbit term.", "method": "Plane-wave PAW DFT, with a dipole correction and Gaussian smearing of 0.2 eV, extrapolated to none. r²SCAN+rVV10 relaxed the slabs at a cutoff of 570 eV with a Γ-centred 3×3 mesh. rev-vdW-DF2 and vdW-DF2 each relaxed the lowest structure and its references again, with no search of its own (so a looser form may be lower in it) and with the slab scaled to its own lattice, at 510 eV (570 for vdW-DF2). The free adsorbate is in a box, at Γ with 0.01 eV of smearing. The DFT code's cutoffs are the middle of a smooth edge, and its single points have its search for lower electronic states. The slab's runs have no spin.", "slab": "The slab was cut from the bulk crystal, with 4 atomic layers. The lowest 2 are held at the bulk's places. Its cell has 64 Mo, and one adsorbate on one side, which is 0.89 per nm².", "search": "The learned potential PET-MAD with D3 and another learned potential proposed poses from 208 starts and 48 further moves. DFT took a few steps in 10 trials, and went on to relax 2. The search was for the whole molecule, and didn't look for its reactions, whose products may lie much lower. Starts were put in contact, so a barrier may lie between the gas and a structure here.", "known_errors": "Against 16 measured energies of NH₃ and small organic molecules on Cu, Ag, Au and Pt, r²SCAN+rVV10 failed our check. It missed them by 0.22 eV on average (31% of their mean), always binding too strongly, and changes between like cases by 0.22 eV (42%). The other methods' errors in the energies were 11% in rev-vdW-DF2, 34% in vdW-DF2 and 55% in RPBE (4 cases). None of those adsorbates had F or Ta. Against the RPA on its own structures, on Cu, Ru, Mo and TiN, r²SCAN+rVV10 bound molecules more strongly by 0.42 eV on average (44%, in 38 cases), and atoms and radicals by 0.45 eV (12%, in 17). rev-vdW-DF2 did so by 21% and 13%. In 70 random cases, two searches that were at least as thorough as this one differed by over 0.05 eV in five (by up to 1.2 eV, or about 50%), and in a sixth only one of them found a minimum with the molecule whole. So a lower structure is missed in a few per cent or more. In 25 cases, 1.3 to 2 times the area moved the energy by 0.02 eV on average (1%), and 0.19 at most. On ten metallic faces two more held layers moved CO's and O's energies by 0.06 eV on average (2%), and by 0.13 at most.", "notes": ["The energies count from a single molecule, but its vapour can be largely dimers or larger clusters, from which it would bind less strongly."], "doubts": ["Some of these results are doubtful; see the notes after them."], "adsorption_energy_eV": {"r²SCAN+rVV10": -2.21, "rev-vdW-DF2": null, "vdW-DF2": null}, "why_null": {"rev-vdW-DF2": "It didn't keep this form in that functional. It is split into F4Ta (bonded to the surface's Mo) and F (bonded to the surface's Mo). Within the adsorbate 1 Ta–F bond opened.", "vdW-DF2": "It didn't keep this form in that functional. It is split into F4Ta (bonded to the surface's Mo) and F (bonded to the surface's Mo). Within the adsorbate 1 Ta–F bond opened."}, "in_r²SCAN+rVV10": {"geometry": {"about": "A bond here is a distance within 0.4 Å of the sum of two covalent radii, or 0.3 Å with H.", "binding": "Its Ta is bonded to 1 Mo of the surface; 3 of its F are each bonded to 1 Mo of the surface; 1 of its F is bonded to 2 Mo of the surface.", "bonds_to_the_surface": {"adsorbate Ta (which had bonds to 5 F) to surface Mo": {"ang": [2.58], "bond_index_ICOBI": [0.88]}, "adsorbate F (which had bonds to 1 Ta) to surface Mo": {"ang": [2.19, 2.21, 2.24, 2.24, 2.25], "bond_index_ICOBI": [0.22, 0.22, 0.18, 0.2, 0.19]}}, "height_of_its_lowest_F_over_the_outermost_Mo_ang": 1.79, "its_most_changed_bonds_free_and_adsorbed_ang": {"Ta–F": [[1.877, 2.261], [1.842, 1.985], [1.842, 1.984], [1.877, 2.002]]}, "largest_move_in_the_slab_but_for_H_ang": {"Mo": 0.13}, "shortest_distance_to_its_periodic_images_ang": 7.06}, "parts_of_the_energy_eV": {"straining_the_slab": 0.27, "straining_the_adsorbate": 4.13, "joining_the_two_in_those_shapes": -6.61}, "rVV10's_term_within_the_whole_eV": -0.53, "bader_charges_e": {"net_on_the_adsorbate's_atoms": -1.28, "at_its_closest_bonds_before_and_after": {"adsorbate Ta (which had bonds to 5 F)": [3.2, 2.29], "adsorbate F (which had bonds to 1 Ta)": [-0.63, -0.72], "surface Mo": [-0.07, 0.03]}}, "dipole_of_the_free_adsorbate_debye": 0.01, "work_function_clean_and_covered_eV": [4.74, 4.98], "d_band_centre_of_the_clean_site_from_the_fermi_level_eV": {"Mo": -0.22}, "vibrations": {"about": "Harmonic and unscaled. The slab is fixed but for atoms bonded to the adsorbate (unless 6.5 or more times as heavy as their partner), so some modes are partly the slab's. The zero-point change is with all of it fixed. The adsorbed list has only modes with over 12% of their kinetic energy on the adsorbate, so it may lack the Mo–Ta stretching against the surface, in which mostly the slab's lighter atom moves. Modes against the surface are rough, and those under 100 cm⁻¹ aren't listed.", "free_per_cm": [738, 713, 711, 660, 649, 280, 279, 237, 204, 203, 104, 102], "adsorbed_per_cm": [651, 514, 479, 457, 367, 328, 317, 286, 265, 249, 235, 226, 199, 189, 183, 179, 175, 171, 161, 157, 155, 146, 137, 120, 118, 106, 105], "change_of_zero_point_energy_on_adsorption_eV": 0.0}, "other_relaxed_structures": [{"binding": "Its Ta is bonded to 2 Mo of the surface; 4 of its F are each bonded to 1 Mo of the surface.", "closest_bonds": ["adsorbate Ta (which had bonds to 5 F) to surface Mo, 2.77 Å", "adsorbate Ta (which had bonds to 5 F) to surface Mo, 2.77 Å"], "energy_from_the_same_zero_eV": -2.19}], "structure": {"about": "In Å, from the slab's nearest atom, with z along the outward normal.", "cell_ang": [[10.891, 0.0, 0.0], [-3.63, 10.268, 0.0], [0.0, 0.0, 28.0]], "adsorbate": ["Ta -1.19 -1.69 2.24", "F -1.50 -2.83 3.70", "F 0.68 -2.41 2.29", "F -0.09 -0.04 2.19", "F -3.17 -2.67 1.77", "F -2.56 -0.26 2.27"], "nearest_atoms_of_the_slab": ["Mo 0.00 0.00 0.00", "Mo 0.87 -2.62 0.10", "Mo -1.86 -2.68 -0.04", "Mo -4.59 -2.56 0.04", "Mo -2.78 0.02 0.04", "Mo -3.67 -5.21 -0.09", "Mo -0.94 2.57 -0.05", "Mo 2.72 -0.04 -0.04", "Mo -5.47 -0.03 -0.04", "Mo 3.63 -2.60 -0.03", "Mo 1.78 -5.16 -0.04", "Mo -3.67 2.55 -0.03", "Mo -0.93 -5.21 -0.02", "Mo 1.78 2.54 -0.04"]}}, "orbital_levels_from_the_vacuum_eV": {"about": "An empty level within 1.2 eV of the vacuum is left out.", "r²SCAN+rVV10": {"free_adsorbate": {"highest_filled": -10.66, "lowest_empty": -3.19}}}, "notes_on_the_results": {"doubts": ["It counts as whole, but has 1 Ta–F bond stretched by over 18%, and so has gone part of the way to a reaction."]}, "runs_below": "They are those on the slab with its adsorbate, and any that ran out of memory. The references' had like inputs, and are left out with their warnings. The first steps were stopped after six on purpose, which the DFT code can call a failure.", "run_times": ["relaxations with a learned potential, and not DFT (70 atoms): 15 s on one shared H100.", "search for poses with the learned potential PET-MAD-S 1.6.0 and D3 (70 atoms): 671 s on 16 vCPUs (AMD EPYC).", "r²SCAN+rVV10 first steps from several poses in the DFT code, 3 runs (70 atoms): 968 to 1,997 s each on 8 vCPUs (AMD EPYC, Intel Xeon).", "r²SCAN+rVV10 relaxation (70 atoms): 1,132 s on 8 vCPUs (Intel Xeon).", "r²SCAN+rVV10 forces at displaced structures, for vibrations, in the DFT code (70 atoms): 15,524 s on 8 vCPUs (Intel Xeon).", "run in the DFT code that needed more memory, 2 runs: 310 to 477 s each on 8 vCPUs (AMD EPYC).", "r²SCAN+rVV10 single point (70 atoms): 471 s on 16 vCPUs (AMD EPYC).", "r²SCAN+rVV10 single point (70 atoms): 723 s on 8 vCPUs (Intel Xeon).", "rev-vdW-DF2 relaxation (70 atoms): 637 s on 8 vCPUs (AMD EPYC).", "rev-vdW-DF2 single point (70 atoms): 251 s on 8 vCPUs (Intel Xeon).", "vdW-DF2 relaxation (70 atoms): 921 s on 8 vCPUs (Intel Xeon).", "vdW-DF2 single point (70 atoms): 59 s on 16 vCPUs (AMD EPYC)."]}